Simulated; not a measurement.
{"formula": "Ra2CmTaO6", "space_group": "Fm-3m", "property": "electric field gradients and quadrupole couplings", "method": {"name": "r²SCAN", "program": "dft", "known_error": "In our tests on 74 crystals, none a known magnet or with a U, 83 quadrupole couplings lay typically 10% from the measured ones, but small ones can be far off, and in four salts with nearly degenerate d orbitals Fe's Mössbauer splittings were mostly 1.6 to 3 times too large."}, "notes": ["The gradients are for atoms at rest. Vzz is the tensor's principal value of largest size. A coupling is the size of eQVzz/h, for the isotope's tabulated quadrupole moment Q (Stone, IAEA, INDC(NDS)-0833, 2021).", "Spin–orbit coupling is left out, which can move the gradients at and beside Cm and Ta. In our tests it moved some heavy elements' by next to nothing, and Bi's in Bi₂Se₃ by over half.", "We haven't compared a gradient at Ra with measurement, so the known error doesn't cover it.", "The gradients are those of the magnetic state, whose order, uneven filling of the orbitals or slight distortion can give a site a gradient or an asymmetry that the structure's symmetry forbids. Where it makes a site's atoms differ, the largest is given. An NQR line leaves out the hyperfine field of that order, which would split it.", "The remaining notes are on the crystal's structure and ground state.", "Nearly all the compounds of Cm and Ra from which the hull is built are copies of like elements' compounds, so a missing competing phase is likelier than usual.", "The gap in r²SCAN is typically 20 to 30% too narrow, by our tests.", "With spin–orbit coupling a gap in r²SCAN is usually too narrow, so it needn't be nearer the real one than the gap without.", "r²SCAN can choose the wrong magnetic order, or give one to a crystal that really has none."], "caution": "The crystal's structure or ground state is in some doubt; see the notes after the results.", "structure": {"cell": {"a": 8.66}, "sites": [["Ra", "8c", 0.25, 0.25, 0.25], ["Cm", "4a", 0, 0, 0], ["Ta", "4b", 0.5, 0.5, 0.5], ["O", "24e", 0.2689, 0, 0]], "relaxed_in": "r²SCAN", "starting_structure": "a guess, made by putting other elements into another crystal's structure, with its cell estimated from like compounds, by learned potentials and a fit to DFT's volumes"}, "values": {"sites": {"Ra": {"Vzz_1e21_V_per_m2": -0.006, "asymmetry": 0.0}, "Cm": {"Vzz_1e21_V_per_m2": null}, "Ta": {"Vzz_1e21_V_per_m2": -0.007, "asymmetry": 0.0, "isotope": "181Ta", "quadrupole_coupling_size_MHz": 0.537, "highest_NQR_line_MHz": 0.115}, "O": {"Vzz_1e21_V_per_m2": -0.39, "asymmetry": 0.0, "Vzz_axis": "along ⟨100⟩ (towards a neighbouring Ta)", "isotope": "17O", "quadrupole_coupling_size_MHz": 0.24, "highest_NQR_line_MHz": 0.072}}}, "ground_state": {"method": "r²SCAN", "program": "dft", "energy_above_hull_meV_per_atom": 0, "magnetic_order": "ferromagnetic", "kind_of_order_is_decided_in_this_method": false}, "notes_on_the_results": {"notes": ["In 10²¹ V/m², Vzz comes out as +0.01 (asymmetry 0.00) at Cm. That isn't given as a value, since the f shell may be partly filled, and this calculation can't be relied on for which of its orbitals are filled.", "Among the atoms of O, Vzz lies along 3 different directions.", "By Löwdin's projections, O's p orbital along the axis of Vzz holds 1.64 electrons, and the two across it 1.66 each on average. These counts move charge from anions to cations, so they compare only between sites with like neighbours, and to about 0.03 electron. In our tests an imbalance of under 0.2 electron followed the gradient poorly.", "The remaining notes are on the crystal's structure and ground state.", "The crystal's relaxation began in space group I4/m with 10 atoms in the primitive cell, and ended within 0.03 Å of the higher symmetry of space group Fm-3m.", "The magnetic order is undecided, since the lowest states are too close to rank with confidence.", "The gap depends on the order: in r²SCAN and on the same k-points, another state, with opposed spins and no net moment, has a gap that is 0.32 eV wider."]}, "run_times": {"this_property": ["r²SCAN single point with electric field gradients (10 atoms, 6×6×6 k-mesh, spin-polarised): 51 s on 4 vCPUs (Intel Xeon).", "r²SCAN single point (10 atoms, 6×6×6 k-mesh, spin-polarised): 60 s on 4 vCPUs (Intel Xeon).", "Together these used 7.4 vCPU-minutes."]}}